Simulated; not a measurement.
{"formula": "RbLaGe2Cl8", "space_group": "P-1", "property": "spin–orbit splittings at the band edges", "method": {"name": "r²SCAN with spin–orbit coupling", "program": "dft", "known_error": "In our tests on 11 semiconductors with no atom heavier than tellurium, r²SCAN's split-off energies were typically 5% under the measured ones (in Carrier and Wei, arXiv:cond-mat/0403409), while its gaps are usually too narrow, and its spin splittings have had only one test against measurement (Sakano et al., arXiv:1205.3005)."}, "notes": ["The bands, and so the gap, were made self-consistent with spin–orbit coupling, with no atom moved.", "The crystal has an inversion, which with time reversal keeps every level twofold, so no band's spins are split.", "Coordinates of k are in the reciprocal axes of the conventional cell.", "The remaining notes are on the crystal's structure and ground state.", "The gap of a halide in r²SCAN+rVV10 is typically 25 to 35% too narrow, by our tests."], "structure": {"cell": {"a": 6.025, "b": 6.723, "c": 9.271, "alpha": 82.82, "beta": 85.78, "gamma": 88.31}, "sites": [["Rb", "1a", 0, 0, 0], ["La", "1b", 0, 0, 0.5], ["Ge", "2i", 0.4884, 0.4857, 0.2528], ["Cl", "2i", 0.2455, 0.8324, 0.2821], ["Cl", "2i", 0.2629, 0.3522, 0.4674], ["Cl", "2i", 0.2793, 0.8542, 0.7189], ["Cl", "2i", 0.251, 0.3933, 0.093]], "relaxed_in": "r²SCAN+rVV10", "starting_structure": "a calculated one from the Alexandria database"}, "values": {"r²SCAN_gap_without_the_coupling_eV": 3.86, "r²SCAN_gap_with_the_coupling_eV": 3.85, "valence_top_at": "zone-boundary point k = (0, 0.5, 0.5)", "conduction_bottom_at": "near k = (0.17, 0.5, 0.08)", "valence_spin_splitting_meV": 0, "valence_spin_splitting_coefficient_α_eV_Å": 0, "conduction_spin_splitting_meV": 0, "conduction_spin_splitting_coefficient_α_eV_Å": 0}, "ground_state": {"method": "r²SCAN+rVV10", "program": "dft", "energy_above_hull_meV_per_atom": 102, "magnetic_order": "none"}, "notes_on_the_results": {"notes": ["Without the coupling, neither edge is a threefold level that lies clear of the other bands, so no split-off energy is given."]}, "run_times": {"this_property": ["r²SCAN single point (12 atoms, 24 k-points): 12 s on 4 vCPUs (Intel Xeon).", "r²SCAN single point (12 atoms, 108 k-points): 11 s on 16 vCPUs (Intel Xeon).", "r²SCAN single point with band energies, 2 runs (12 atoms, 24 k-points): 10 s (bands at 105 k-points) and 11 s (bands at 62 k-points) on 16 vCPUs (Intel Xeon).", "r²SCAN single point with band energies (12 atoms, 24 k-points, bands at 15 k-points): 10 s on 4 vCPUs (Intel Xeon).", "r²SCAN+SOC single point with band energies (12 atoms, 24 k-points, with a search for the band edges over many further k-points): 17 s on 16 vCPUs (Intel Xeon).", "Together these used 15 vCPU-minutes."]}}